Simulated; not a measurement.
{"formula": "K2CaYbP2", "space_group": "P-4m2", "property": "relaxed structure and formation energy", "method": {"name": "r²SCAN+rVV10", "program": "dft", "known_error": "On compounds with a large volume per atom in our tests, it missed measured formation enthalpies by 0.06 eV per atom and volumes by 1.7% on average. Its competing phases and elements may have used any of our builds. Put on one zero, their energies agreed within 0.13 meV per atom in nine of ten, but about one magnetic run in fifty ended in another state."}, "notes": ["A learned potential took the relaxation's first steps, and DFT finished it. No distortion of lower symmetry was looked for, except any that an order of spins or orbitals brings, so the crystal may be unstable against one.", "The values with spin–orbit coupling rest on a further run, with no atom moved. All the others leave it out.", "The hull is built from a list of measured and predicted phases of these elements, in the same method. Most of those were relaxed by a learned potential and then loosely by DFT, which in a few left the potential's cell as it was.", "The formation energy is relative to bcc K, fcc Ca, fcc Yb and black P (measured enthalpies usually start from red P or else from white P, which lies higher).", "Our list of phases has no other structure of this formula, so none was compared.", "r²SCAN binds trivalent Yb too weakly, by about 0.6 eV for each Yb atom beyond its usual error, and divalent YbCl₂ by 0.4, in our tests against measurement.", "Its two gaps alone don't show whether spin–orbit coupling has inverted the bands.", "With spin–orbit coupling a gap in r²SCAN+rVV10 is usually too narrow, unless the bands are inverted, so it needn't be nearer the real one than the gap without."], "caution": "Some of these results are doubtful; see the notes after them.", "structure": {"cell": {"a": 4.95, "c": 7.466}, "sites": [["K", "2g", 0, 0.5, 0.3797], ["Ca", "1a", 0, 0, 0], ["Yb", "1b", 0.5, 0.5, 0], ["P", "2g", 0, 0.5, 0.8122]], "relaxed_in": "r²SCAN+rVV10", "before_relaxation": {"source": "a calculated one from the Open Quantum Materials Database", "space_group": "P-4m2", "cell": {"a": 4.99, "c": 7.53}, "sites": [["K", "2g", 0, 0.5, 0.3784], ["Ca", "1a", 0, 0, 0], ["Yb", "1b", 0.5, 0.5, 0], ["P", "2g", 0, 0.5, 0.8096]]}}, "values": {"formation_energy_eV_per_atom": -0.961, "energy_above_hull_meV_per_atom": 38, "cohesive_energy_eV_per_atom": 3.19, "band_gap_eV": 0.31, "gap_is_direct": false, "least_direct_gap_eV": 0.34, "density_g_per_cm3": 3.21, "volume_Å3_per_atom": 30.49, "magnetic_order": "none", "formation_energy_with_spin_orbit_eV_per_atom": -0.952, "band_gap_with_spin_orbit_eV": 0.06, "least_direct_gap_with_spin_orbit_eV": 0.07, "dimensions_of_bonding": 3, "is_polar": false, "nearest_neighbours_Å": {"Ca–P": 2.84, "Yb–P": 2.84, "K–P": 3.23}, "neighbours": {"K": "5 P (1 at 3.23 and 4 at 3.78 Å), 2 Ca at 3.76 Å and 2 Yb at 3.76 Å [1 more P at 4.24 Å]", "Ca": "4 P at 2.84 Å and 4 Yb at 3.50 Å [CaP₄ tetrahedron, angles 104 to 121°]", "Yb": "4 P at 2.84 Å and 4 Ca at 3.50 Å [YbP₄ tetrahedron, angles 104 to 121°]", "P": "2 Ca at 2.84 Å, 2 Yb at 2.84 Å and 5 K (1 at 3.23 and 4 at 3.78 Å)"}, "shortest_distances_of_other_pairs_Å": {"K–K": 3.93}, "lowest_mixture_of_other_formulas": [{"formula": "KCaP", "space_group": "P4/nmm", "share_of_atoms": 0.5, "formation_energy_eV_per_atom": -0.969, "structure_is_by_analogy": true}, {"formula": "Yb4P3", "space_group": "I-43d", "share_of_atoms": 0.292, "formation_energy_eV_per_atom": -1.558, "structure_is_by_analogy": true}, {"formula": "K3P", "space_group": "P6_3/mmc", "share_of_atoms": 0.167, "formation_energy_eV_per_atom": -0.36, "structure_is_from": "the Materials Project"}, {"formula": "K", "share_of_atoms": 0.042}], "energy_above_that_mixture_meV_per_atom": 38}, "notes_on_the_results": {"notes": ["With a gap as narrow as this crystal's, r²SCAN+rVV10 can put the wrong valley lowest, as it does in Ge.", "Through its 4 P, Ca shares edges with 4 Yb, and corners with 4 Ca (Ca–P–Ca 121°). Through its 4 P, Yb shares edges with 4 Ca, and corners with 4 Yb (Yb–P–Yb 121°). That count leaves out K.", "No moments survive from a start with parallel spins.", "The band gap is indirect, from a point near k = (0.31, 0.31, 0.03) to Γ. The least direct gap lies at Γ. r²SCAN puts ytterbium's filled 4f states too high, so the real gap may be much wider than r²SCAN's. Here k is in the reciprocal axes of the conventional cell."]}, "run_times": {"relaxation_and_ground_state": ["The learned potential PET-MAD, first guess at the structure, which DFT may not use (6 atoms): 9 s on 4 vCPUs (Intel Xeon).", "r²SCAN+rVV10 single point, 5 runs (6 atoms): from 7 s (64 k-points) to 18 s (75 k-points, spin-polarised) on 4 vCPUs, summing to 59 s.", "r²SCAN+rVV10 relaxation (6 atoms, 96 k-points, 5 steps): 10 s on 4 vCPUs (AMD EPYC).", "r²SCAN+rVV10 single point (6 atoms, 64 k-points, spin-polarised, light settings): 7 s on 4 vCPUs (AMD EPYC).", "r²SCAN+rVV10 single point with band energies, 2 runs (6 atoms, 150 k-points): 7 s (bands at 17 k-points) and 12 s (bands at 89 k-points) on 4 vCPUs.", "r²SCAN+rVV10+SOC single point with band energies (6 atoms, 64 k-points, bands at 11 k-points): 20 s on 4 vCPUs (Intel Xeon).", "r²SCAN+rVV10+SOC single point with band energies (6 atoms, 64 k-points, with a search for the band edges over many further k-points): 6 s on 16 vCPUs (AMD EPYC).", "Together these used 9.9 vCPU-minutes."]}}